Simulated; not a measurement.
{"title": "Ta dissolved in RuTi", "series": ["Guests in RuTi, on the Ru site", "Guests in RuTi, on the Ti site", "Ta in intermetallic compounds, on a host atom's site"], "method": "Plane-wave PAW DFT in our DFT code, in a neutral periodic cell of the ideal crystal, of fixed size, at 0 K, with no zero-point energy or spin–orbit coupling. The learned potential PET-OMat-S 1.0 proposed starting structures, and gives none of the values. r²SCAN relaxed them with quicker settings: a 2×2×2 k-mesh, a smearing of 0.2 eV, coarser grids, larger cores for a host's late metals, and plane waves that fade out around 390 eV. r²SCAN's energies are single points at those structures, on a 5×5×5 mesh (interpolated from a coarser one) with that cutoff at 450 eV and a search for lower electronic and magnetic states, and are extrapolated from a smearing of 0.1 eV to none. PBEsol, RPBE and optB86b-vdW gave single points on the coarse mesh, with spin only where r²SCAN has moments and with those structures stretched to each one's own lattice, and take r²SCAN's correction for the mesh. Tantalum has 13 valence electrons.", "definitions": "A solution energy is that of putting one guest atom in the crystal, and is positive where that costs energy. The guest comes from body-centred cubic Ta. A removed host atom goes to a reservoir at either of two limits. Each is where the host meets that pure element (hexagonal close-packed Ru; hexagonal close-packed Ti) or, if that comes first, where the other element's vacancies cost nothing. Each method has its own limits, which are named as in r²SCAN. These are outer bounds, which ignore antisites, the host's other compounds and any that the guest would form. A relaxation volume is by how much the defect would swell a free crystal, from the cell's pressure. The strain energy is roughly what that swelling would take off the solution energy, and hasn't been taken off. A route's highest saddle includes the making of any vacancy, and so is its activation energy in equilibrium, along its easiest direction. Routes and sites that aren't listed aren't compared, and may be lower.", "known_errors": "These solution energies haven't been checked against measurements. In compounds, activation energies were on average 51% off the measured ones, and 9 of 10 were too high. That misses our mark for the values. In tests, a final mesh 1.6 times as dense moved 9 solution energies by 0.03 eV on average (0.9% of their size, and 0.06 eV at most). Cells of twice the size moved 15 solution energies by 0.05 eV on average (1.4% of their size, and 0.19 eV at most). VASP in our DFT code's place moved 9 solution energies by 0.01 eV on average (0.3% of their size, and 0.03 eV at most).", "doubts": ["Some of these results are doubtful; see the notes after them."], "host": {"name": "RuTi", "structure": "CsCl type", "space_group": "Pm-3m (221)", "r²SCAN lattice constants, Å": [3.066, 3.066, 3.066], "r²SCAN bulk modulus, GPa": 229, "supercell": "108 sites, at least 13.01 Å from their images", "formation energy, eV per atom": {"r²SCAN": -0.85, "PBEsol": -0.75, "RPBE": -0.74, "optB86b-vdW": -0.76}, "r²SCAN mean Bader charges, e": {"Ru": -1.45, "Ti": 1.45}, "r²SCAN chemical potentials, in eV from the pure elements'": {"Ru-rich": {"Ru": 0.0, "Ti": -1.7}, "Ti-rich": {"Ru": -1.7, "Ti": 0.0}}}, "sites": {"on the Ru site": {"solution energy, eV": {"against pure Ru": {"r²SCAN": 2.2, "PBEsol": 1.76, "RPBE": 1.85, "optB86b-vdW": 1.7}, "Ru-rich": {"r²SCAN": 2.2, "PBEsol": 1.76, "RPBE": 1.85, "optB86b-vdW": 1.7}, "Ti-rich": {"r²SCAN": 0.51, "PBEsol": 0.25, "RPBE": 0.37, "optB86b-vdW": 0.17}}, "agreement": "r²SCAN, PBEsol, RPBE and optB86b-vdW put its value against pure Ru from 1.70 to 2.20 eV, a spread of 23% of r²SCAN's value.", "in r²SCAN": {"guest's nearest atoms' distances, Å": {"Ti": [2.67, 2.67, 2.67, 2.67, 2.67, 2.67, 2.67, 2.68], "Ru": [3.1, 3.1, 3.1, 3.1, 3.1, 3.1]}, "guest's Bader charge, e": -0.44, "guest's Bader volume, Å³": 18.4, "guest's moment, μB": 0.0, "relaxation volume, Å³": 4.6, "those distances in the perfect crystal, Å": {"Ti": [2.66, 2.66, 2.66, 2.66, 2.66, 2.66, 2.66, 2.66], "Ru": [3.07, 3.07, 3.07, 3.07, 3.07, 3.07]}, "guest's distance from the site, Å": 0.0, "largest move of a host atom, Å": 0.04, "strain energy of the fixed cell, eV": 0.01, "atoms around the guest (x y z from it, Å)": "Ti 1.54 1.54 -1.54; Ti 1.54 -1.54 1.54; Ti 1.54 1.54 1.54; Ti -1.54 1.54 1.54; Ti -1.54 -1.54 1.54; Ti -1.54 1.54 -1.54; Ti 1.54 -1.54 -1.54; Ti -1.54 -1.54 -1.54; Ru 3.10 0.00 0.00; Ru 0.00 3.10 0.00; Ru 0.00 0.00 -3.10; Ru 0.00 0.00 3.10; Ru -3.10 0.00 0.00; Ru 0.00 -3.10 0.00"}}, "on the Ti site": {"solution energy, eV": {"against pure Ti": {"r²SCAN": 0.66, "PBEsol": 0.64, "RPBE": 0.56, "optB86b-vdW": 0.66}, "Ru-rich": {"r²SCAN": -1.04, "PBEsol": -0.87, "RPBE": -0.93, "optB86b-vdW": -0.87}, "Ti-rich": {"r²SCAN": 0.66, "PBEsol": 0.64, "RPBE": 0.56, "optB86b-vdW": 0.66}}, "agreement": "r²SCAN, PBEsol, RPBE and optB86b-vdW put its value against pure Ti from 0.56 to 0.66 eV, a spread of 15% of r²SCAN's value.", "in r²SCAN": {"guest's nearest atoms' distances, Å": {"Ru": [2.67, 2.67, 2.67, 2.67, 2.67, 2.67, 2.67, 2.67], "Ti": [3.09, 3.09, 3.09, 3.09, 3.09, 3.09]}, "guest's Bader charge, e": 1.22, "guest's Bader volume, Å³": 13.1, "guest's moment, μB": 0.0, "relaxation volume, Å³": 2.7, "those distances in the perfect crystal, Å": {"Ru": [2.66, 2.66, 2.66, 2.66, 2.66, 2.66, 2.66, 2.66], "Ti": [3.07, 3.07, 3.07, 3.07, 3.07, 3.07]}, "guest's distance from the site, Å": 0.0, "largest move of a host atom, Å": 0.02, "strain energy of the fixed cell, eV": 0.0, "atoms around the guest (x y z from it, Å)": "Ru -1.54 -1.54 1.54; Ru 1.54 -1.54 1.54; Ru 1.54 -1.54 -1.54; Ru -1.54 1.54 1.54; Ru -1.54 -1.54 -1.54; Ru 1.54 1.54 1.54; Ru 1.54 1.54 -1.54; Ru -1.54 1.54 -1.54; Ti 0.00 0.00 3.09; Ti 0.00 -3.09 0.00; Ti -3.09 0.00 0.00; Ti 0.00 0.00 -3.09; Ti 3.09 0.00 0.00; Ti 0.00 3.09 0.00"}}}, "compared": {"Ru-rich": {"lowest of these sites": {"r²SCAN": "Ti site", "PBEsol": "Ti site", "RPBE": "Ti site", "optB86b-vdW": "Ti site"}, "each route's highest saddle over the guest on its lowest site, eV": {"by Ru vacancies": {"r²SCAN": 10.29, "PBEsol": 9.51, "RPBE": 9.18, "optB86b-vdW": 9.32}, "by Ti vacancies": {"r²SCAN": 5.4, "PBEsol": 5.4, "RPBE": 4.93, "optB86b-vdW": 5.06}}, "lowest of these routes": {"r²SCAN": "by Ti vacancies", "PBEsol": "by Ti vacancies", "RPBE": "by Ti vacancies", "optB86b-vdW": "by Ti vacancies"}}, "Ti-rich": {"lowest of these sites": {"r²SCAN": "Ru site", "PBEsol": "Ru site", "RPBE": "Ru site", "optB86b-vdW": "Ru site"}, "each route's highest saddle over the guest on its lowest site, eV": {"by Ru vacancies": {"r²SCAN": 5.36, "PBEsol": 5.37, "RPBE": 4.92, "optB86b-vdW": 5.23}, "by Ti vacancies": {"r²SCAN": 7.25, "PBEsol": 7.3, "RPBE": 6.59, "optB86b-vdW": 7.09}}, "lowest of these routes": {"r²SCAN": "by Ru vacancies", "PBEsol": "by Ru vacancies", "RPBE": "by Ru vacancies", "optB86b-vdW": "by Ru vacancies"}}}, "notes_on_the_results": {"doubts": ["The route by Ru vacancies has doubts, which its own record lists."]}, "run_times": ["r²SCAN relaxation of the perfect supercell, in our DFT code (108 atoms): 68 s on 16 vCPUs (AMD EPYC).", "r²SCAN single points at the full cutoff, on the fine mesh with a search for lower electronic states, and on the coarse mesh, in our DFT code (108 atoms): 961 s on 16 vCPUs (AMD EPYC).", "single points in PBEsol, RPBE, optB86b-vdW, in our DFT code (108 atoms): 217 s on 8 vCPUs (AMD EPYC).", "relaxations of a reference crystal or molecule in each functional, in our DFT code, 8 runs (1 to 2 atoms): 5 to 13 s each on 8 vCPUs (AMD EPYC).", "a search for single sites' forms with the learned potential PET-OMat-S 1.0, which only proposes structures, 2 runs (108 atoms): 32 s each on 4 vCPUs (Intel Xeon).", "r²SCAN relaxations of one site, in our DFT code, 2 runs (108 atoms): 241 to 279 s each on 8 vCPUs (AMD EPYC 9755, Intel Xeon 6975P-C).", "r²SCAN single points at the full cutoff, on the fine mesh with a search for lower electronic states, and on the coarse mesh, in our DFT code, 2 runs (108 atoms): 40 to 50 s each on one H100.", "single points in PBEsol, RPBE, optB86b-vdW, in our DFT code, 2 runs (108 atoms): 11 to 18 s each on one H100."]}